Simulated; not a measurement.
{"formula": "Ta2Te3S", "space_group": "P-1", "property": "band gap", "method": {"name": "HSE06, without phonons or spin–orbit coupling, but for the values that name the coupling", "program": "dft", "known_error": "In our tests HSE06 closed several narrow gaps, of up to 0.3 eV, and an optical one of 0.75 eV. A zero can also be false where the real crystal has a lower symmetry."}, "notes": ["The calculation keeps the crystal's symmetry, so it could miss a gap that needs orbitals or charges to order, or atoms to pair."], "caution": "The crystal's structure or ground state is in some doubt; see the notes after the results.", "values": {"band_gap_eV": 0.0, "band_gap_with_spin_orbit_eV": 0.0}, "structure": {"cell": {"a": 6.996, "b": 7.31, "c": 7.463, "alpha": 79.81, "beta": 117.84, "gamma": 115.18}, "sites": [["Ta", "2i", 0.0264, 0.4908, 0.3048], ["Ta", "2i", 0.4698, 0.5043, 0.6873], ["Te", "2i", 0.1916, 0.1879, 0.4048], ["Te", "2i", 0.2742, 0.7407, 0.0797], ["Te", "2i", 0.2363, 0.27, 0.926], ["S", "2i", 0.2726, 0.7347, 0.5891]], "relaxed_in": "r²SCAN+rVV10", "starting_structure": "a calculated one from the Open Quantum Materials Database"}, "ground_state": {"method": "r²SCAN+rVV10", "program": "dft", "energy_above_hull_meV_per_atom": 51, "band_gap_eV": 0.0, "band_gap_with_spin_orbit_eV": 0.0, "magnetic_order": "none"}, "notes_on_the_results": {"notes": ["When HSE06 is made self-consistent with spin–orbit coupling, there is still no gap.", "The remaining notes are on the crystal's structure and ground state.", "The crystal's relaxation moved far from the starting structure."]}, "run_times": {"this_property": ["HSE06 single point with band energies (12 atoms, 4×4×4 k-mesh, bands at 10 k-points): 34 s on 32 vCPUs (AMD EPYC).", "HSE06 single point (12 atoms, 4×4×4 k-mesh): 28 s on 32 vCPUs (AMD EPYC).", "r²SCAN+SOC single point with band energies (12 atoms, 120 k-points, with a search for the band edges over many further k-points): 43 s on 16 vCPUs (AMD EPYC).", "HSE06+SOC single point with band energies (12 atoms, 4×4×4 k-mesh, bands at 5 k-points): 5.7 min on 32 vCPUs (AMD EPYC).", "r²SCAN single point (12 atoms, 36 k-points): 10 s on 4 vCPUs (AMD EPYC).", "r²SCAN single point (12 atoms, 7×7×7 k-mesh): 27 s on 16 vCPUs (AMD EPYC).", "r²SCAN single point with band energies (12 atoms, 180 k-points, bands at 454 k-points): 35 s on 16 vCPUs (AMD EPYC).", "Together these used 4.1 vCPU-hours."]}}